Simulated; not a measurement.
{"formula": "C12H13N3O3", "space_group": "P-1", "property": "effective masses", "method": {"name": "r²SCAN+rVV10 without spin–orbit coupling or phonons, as the bare bands' conductivity masses, averaged over each edge's carriers at 300 K", "program": "The DFT code and BoltzTraP2 26.3.1"}, "notes": ["A carrier's mass is the harmonic mean over directions.", "The distance to the next band is the least at one k-point, among the states within 0.1 eV of the edge.", "A density-of-states mass gives the effective density of states at 300 K, and can lie under the conductivity mass where a band isn't parabolic.", "Values are capped at 50 mₑ. A heavier mass is only rough, and the interpolation's noise can make it far too light.", "Coordinates of k are in the reciprocal axes of the conventional cell."], "caution": "The crystal's structure or ground state is in some doubt; see the notes after the results.", "structure": {"cell": {"a": 6.61, "b": 8.842, "c": 9.577, "alpha": 95.72, "beta": 101.54, "gamma": 92.63}, "sites": [["C", "2i", 0.1641, 0.2272, 0.0653], ["C", "2i", 0.17, 0.1197, 0.1617], ["C", "2i", 0.2245, 0.3795, 0.1133], ["C", "2i", 0.1904, 0.8893, 0.3769], ["C", "2i", 0.1857, 0.6923, 0.5459], ["C", "2i", 0.235, 0.1627, 0.3097], ["C", "2i", 0.2399, 0.0508, 0.411], ["C", "2i", 0.2905, 0.4233, 0.2598], ["C", "2i", 0.2274, 0.6706, 0.6862], ["C", "2i", 0.2948, 0.3168, 0.3572], ["C", "2i", 0.2793, 0.9608, 0.6152], ["C", "2i", 0.3209, 0.9335, 0.7568], ["H", "2i", 0.1115, 0.1921, 0.9517], ["H", "2i", 0.1146, 0.2961, 0.7602], ["H", "2i", 0.1245, 0.0013, 0.1237], ["H", "2i", 0.1325, 0.6027, 0.4592], ["H", "2i", 0.2228, 0.4634, 0.038], ["H", "2i", 0.2158, 0.5589, 0.7222], ["H", "2i", 0.2788, 0.2552, 0.6731], ["H", "2i", 0.3399, 0.5416, 0.2971], ["H", "2i", 0.3462, 0.3518, 0.4711], ["H", "2i", 0.3037, 0.7707, 0.1391], ["H", "2i", 0.3312, 0.7712, 0.8968], ["H", "2i", 0.3792, 0.0232, 0.843], ["H", "2i", 0.4792, 0.286, 0.8787], ["O", "2i", 0.1365, 0.8028, 0.2606], ["O", "2i", 0.2546, 0.3293, 0.7514], ["O", "2i", 0.3956, 0.7563, 0.0709], ["N", "2i", 0.2142, 0.837, 0.5096], ["N", "2i", 0.2942, 0.0893, 0.5548], ["N", "2i", 0.2954, 0.791, 0.7893]], "relaxed_in": "r²SCAN+rVV10", "starting_structure": "a measured one from the Crystallography Open Database"}, "values": {"electron_mass_mₑ": 22, "electron_masses_by_direction_mₑ": {"at 9° from c": 12, "at 9° from the normal to the bc plane": 25, "at 5° from the normal to the ac plane": "over 50"}, "electron_density_of_states_mass_mₑ": 11, "effective_density_of_conduction_states_at_300_K_per_cm3": 8.6e+20, "conduction_bottom_at": "zone-boundary point k = (0.5, 0, 0)", "distance_to_the_next_conduction_band_eV": 0.08, "hole_mass_mₑ": 6.3, "hole_masses_by_direction_mₑ": {"along a": 2.3, "at 9° from the normal to the ab plane": 33, "at 3° from the normal to the ac plane": "over 50"}, "hole_density_of_states_mass_mₑ": 7.1, "effective_density_of_valence_states_at_300_K_per_cm3": 4.8e+20, "valence_top_at": "zone-boundary point k = (0, 0.5, 0)", "distance_to_the_next_valence_band_eV": 0.16}, "ground_state": {"method": "r²SCAN+rVV10", "program": "dft", "energy_above_hull_meV_per_atom": 179, "magnetic_order": "none"}, "notes_on_the_results": {"notes": ["Electrons, whose edge lies at the zone-boundary point k = (0.5, 0, 0): 12.3 mₑ at 9° from c, 24.8 at 9° from the normal to the bc plane and 81 at 5° from the normal to the ac plane, with a harmonic mean of 22.4. Their density-of-states mass, with all bands and valleys, is 10.5 mₑ. At the edge's own wavevector, the next band lies 0.10 eV higher. Among the states within 0.1 eV of the edge, that vertical distance falls to about 0.08 eV.", "Holes, whose edge lies at the zone-boundary point k = (0, 0.5, 0): 2.32 mₑ along a, 32.7 at 9° from the normal to the ab plane and 87 at 3° from the normal to the ac plane, with a harmonic mean of 6.33. Their density-of-states mass, with all bands and valleys, is 7.11 mₑ. At the edge's own wavevector, the next band lies 0.28 eV lower. Among the states within 0.1 eV of the edge, that vertical distance falls to about 0.16 eV.", "The remaining notes are on the crystal's structure and ground state.", "Its volume ends 7% smaller than in the measured structure from which it began. The calculation leaves out thermal and zero-point expansion.", "In our tests on crystals of molecules, so narrow a gap in r²SCAN+rVV10 was typically 25 to 40% narrower than HSE06's, which may itself be too narrow."], "on_the_method": {"known_error": "We have no test on crystals of molecules or on bands as narrow as its electrons' and holes', whose masses depend strongly on the functional, and whose real carriers often hop as small polarons."}}, "run_times": {"this_property": ["r²SCAN+rVV10 single point with band energies, 4 runs (62 atoms, 24 k-points): from 9 s (bands at 58 k-points) to 1.7 min (bands at 320 k-points) on 16 vCPUs, summing to 3.6 min.", "BoltzTraP2, band interpolation and Boltzmann transport (62 atoms, 4 bands, 320 irreducible k-points): 4 s on 4 vCPUs (Intel Xeon).", "Together these used 58 vCPU-minutes."]}}